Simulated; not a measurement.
{"series": "Guests in place of Hf at the (100) twin boundary of HfO2 (monoclinic)", "what_changes": "the guest or its charge", "about": "These values are gathered from the members' own records, and the series may have further members that aren't given here. A pair of members is compared in the methods that have both. The methods disagree on it if two put it in opposite orders, each by more than any stated margin, and it's otherwise too close to tell if one is within that margin. Signs are counted likewise. A percentage is null where the mean size is within the margin. Agreement between methods doesn't show that they're right.", "quantities": [{"quantity": "segregation energy, in eV: the guest's lowest form at the boundary less its lowest in the bulk, so negative where it's bound", "methods_and_checks": ["r²SCAN relaxations, from a learned potential's search, with the other methods as single points on those structures, scaled to their own lattices. They're at 0 K, with one guest in a small periodic cell. DD-PBE0 is the dielectric-dependent hybrid, with 22.0% of exact exchange, from r²SCAN's ε∞ of the crystal. A guest is kept to its named sort of site, in the bulk too, though it may prefer another. In our tests on 5 cases in oxides, twice the area moved the lowest segregation energy by 0.07 eV on average (12% of the mean size, and at most 0.29 eV). Harder searches on other potentials found a form over 0.05 eV lower, in the bulk or at the boundary, in none of 12 random cases. Our segregation energies in oxides have no lab check, as we found no usable measurement."], "members": [{"member": "Al in place of Hf, at charge -1", "r²SCAN": -0.06, "HSE06": -0.07, "DD-PBE0": -0.07, "PBEsol": -0.04}, {"member": "Si in place of Hf, at charge 0", "r²SCAN": -0.05, "HSE06": -0.06, "DD-PBE0": -0.06, "PBEsol": 0.1}, {"member": "Y in place of Hf, at charge -1", "r²SCAN": -0.06, "HSE06": -0.07, "DD-PBE0": -0.07, "PBEsol": -0.05}, {"member": "Zr in place of Hf, at charge 0", "r²SCAN": 0.0, "HSE06": 0.0, "DD-PBE0": 0.0, "PBEsol": 0.0}, {"member": "La in place of Hf, at charge -1", "r²SCAN": -0.13, "HSE06": -0.12, "DD-PBE0": -0.12, "PBEsol": -0.11}], "agreement": {"margin": 0.05, "all methods": {"on_each_member's_sign": {"agree": 1, "disagree": 1, "too_close_to_tell": 3}, "on_each_pair's_order": {"agree": 2, "disagree": 1, "too_close_to_tell": 7}}, "HSE06 against r²SCAN": {"on_each_member's_sign": {"agree": 3, "disagree": 0, "too_close_to_tell": 2}, "on_each_pair's_order": {"agree": 4, "disagree": 0, "too_close_to_tell": 6}, "mean_difference": -0.004, "mean_absolute_difference_as_percent_of_the_mean_size": 13.3, "mean_absolute_difference_in_changes_between_members_as_percent_of_their_mean_size": 18.5}, "DD-PBE0 against r²SCAN": {"on_each_member's_sign": {"agree": 3, "disagree": 0, "too_close_to_tell": 2}, "on_each_pair's_order": {"agree": 4, "disagree": 0, "too_close_to_tell": 6}, "mean_difference": -0.004, "mean_absolute_difference_as_percent_of_the_mean_size": 13.3, "mean_absolute_difference_in_changes_between_members_as_percent_of_their_mean_size": 18.5}, "PBEsol against r²SCAN": {"on_each_member's_sign": {"agree": 1, "disagree": 0, "too_close_to_tell": 4}, "on_each_pair's_order": {"agree": 4, "disagree": 0, "too_close_to_tell": 6}, "mean_difference": 0.04, "mean_absolute_difference_as_percent_of_the_mean_size": 66.7, "mean_absolute_difference_in_changes_between_members_as_percent_of_their_mean_size": 114.8}}}, {"quantity": "change in the ideal work of separation, in eV for each guest, when the boundary is parted into two free faces, with the guest in its lowest form on or just under either face", "methods_and_checks": ["r²SCAN relaxations, from a learned potential's search, with the other methods as single points on those structures, scaled to their own lattices. They're at 0 K, with one guest in a small periodic cell. DD-PBE0 is the dielectric-dependent hybrid, with 22.0% of exact exchange, from r²SCAN's ε∞ of the crystal. A guest is kept to its named sort of site, in the bulk too, though it may prefer another. In our tests on 5 cases in oxides, twice the area moved the lowest segregation energy by 0.07 eV on average (12% of the mean size, and at most 0.29 eV). Harder searches on other potentials found a form over 0.05 eV lower, in the bulk or at the boundary, in none of 12 random cases. Too few measurements could be compared to pass or fail our changes to cohesion in oxides. r²SCAN had the wrong sign for the only guest with a value, which loose tests find to strengthen Al₂O₃'s boundaries."], "members": [{"member": "Si in place of Hf, at charge 0", "r²SCAN": -1.45, "HSE06": -1.49, "DD-PBE0": -1.48, "PBEsol": -1.34}, {"member": "Zr in place of Hf, at charge 0", "r²SCAN": -0.17, "HSE06": -0.16, "DD-PBE0": -0.16, "PBEsol": -0.16}], "agreement": {"margin": 0.05, "all methods": {"on_each_member's_sign": {"agree": 2, "disagree": 0}, "on_each_pair's_order": {"agree": 1, "disagree": 0}}, "HSE06 against r²SCAN": {"on_each_member's_sign": {"agree": 2, "disagree": 0}, "on_each_pair's_order": {"agree": 1, "disagree": 0}, "mean_difference": -0.015, "mean_absolute_difference_as_percent_of_the_mean_size": 3.1, "mean_absolute_difference_in_changes_between_members_as_percent_of_their_mean_size": 3.9}, "DD-PBE0 against r²SCAN": {"on_each_member's_sign": {"agree": 2, "disagree": 0}, "on_each_pair's_order": {"agree": 1, "disagree": 0}, "mean_difference": -0.01, "mean_absolute_difference_as_percent_of_the_mean_size": 2.5, "mean_absolute_difference_in_changes_between_members_as_percent_of_their_mean_size": 3.1}, "PBEsol against r²SCAN": {"on_each_member's_sign": {"agree": 2, "disagree": 0}, "on_each_pair's_order": {"agree": 1, "disagree": 0}, "mean_difference": 0.06, "mean_absolute_difference_as_percent_of_the_mean_size": 7.4, "mean_absolute_difference_in_changes_between_members_as_percent_of_their_mean_size": 7.8}}}]}